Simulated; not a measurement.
{"formula": "Cs5SbS4Br2", "space_group": "Amm2", "property": "refractive index and optical absorption", "method": {"name": "r²SCAN+rVV10 by independent particles, moved to HSE06's gap, without excitons, local fields, phonons or spin–orbit coupling", "program": "dft", "known_error": "In our tests on 54 crystals with direct gaps over 1.2 eV, it missed the refractive index measured below the gap by 3% on average, while Abbe numbers were about a quarter too high, and absorption near the edge was often only half the measured."}, "notes": ["If p, d or f levels of Sb form a band edge, spin–orbit coupling mixes them, which can brighten a weak or forbidden transition, though not one that parity forbids, and can shrink the spread between polarisations.", "The onsets share the error of HSE06's gap. In our tests on 150 semiconductors to which it gave 1 to 4 eV, HSE06 missed the measured gap by 0.3 eV on average, and was up to about 1 eV too narrow in ionic ones.", "Coordinates of k are in the reciprocal axes of the conventional cell.", "The remaining notes are on the crystal's structure and ground state.", "The gap in r²SCAN+rVV10 is typically 20 to 30% too narrow, by our tests."], "values": {"refractive_index_at_long_wavelengths": 1.79, "electronic_permittivity": 3.21, "refractive_index_at_589_nm": 1.84, "refractive_index_at_589_nm_by_polarisation": {"along a": 1.85, "along b": 1.83, "along c": 1.84}, "birefringence_at_long_wavelengths": 0.021, "birefringence_at_589_nm": 0.023, "abbe_number": 21, "onset_of_direct_absorption_at_1_per_μm_eV": 3.71, "onset_above_band_gap_eV": 0.13, "onset_of_direct_absorption_at_10_per_μm_eV": 4.14, "direct_absorption_at_589_nm_per_μm": 0, "efficiency_of_an_ideal_solar_cell_0.5_μm_thick_by_direct_absorption_percent": 0.6}, "structure": {"cell": {"a": 10.574, "b": 11.447, "c": 8.297}, "sites": [["Cs", "2a", 0, 0, 0], ["Cs", "8f", 0.2683, 0.1871, 0.4687], ["Sb", "2b", 0.5, 0, 0.9445], ["S", "4c", 0.3179, 0, 0.1063], ["S", "4e", 0.5, 0.1627, 0.7735], ["Br", "4d", 0, 0.2322, 0.7229]], "relaxed_in": "r²SCAN+rVV10", "starting_structure": "a calculated one from the Alexandria database"}, "ground_state": {"method": "r²SCAN+rVV10", "program": "dft", "energy_above_hull_meV_per_atom": 74, "magnetic_order": "none"}, "notes_on_the_results": {"notes": ["Every transition is moved up by 0.78 eV, which makes the least direct gap 3.59 eV, as in HSE06. That is also its band gap, to within 0.02 eV.", "The transition across r²SCAN+rVV10's least direct gap, at the zone-boundary point k = (0, 1, 0), is weak: its Kane energy 2|p|²/m is 0.03 eV, as a mean over polarisations (0.02 along a, 0.08 along b and 0.00 along c). That is summed over the 2 transitions within about 0.03 eV of the lowest. The first transition at that point whose mean Kane energy is 1 eV or more lies 2.06 eV higher.", "Some polarisation reaches 1 per μm at 3.67 eV, and at 3.78 eV all of them do, a spread of 0.11 eV. By axis, it is first reached at 3.67 eV along a, 3.76 eV along b and 3.78 eV along c.", "Up to 11 eV, the mean ε₂, smoothed by 0.1 eV, has peaks of 1.8 at 4.3 eV, 5.7 at 6.7 eV and 4.1 at 8.5 eV."]}, "run_times": {"this_property": ["HSE06 single point with band energies (12 atoms, 24 k-points, bands at 3 k-points): 11 s on 32 vCPUs (AMD EPYC).", "r²SCAN+rVV10 single point with independent-particle optics (12 atoms, 48 k-points, 133 bands, k·p interpolation between the k-points): 3.5 min on 4 vCPUs (Intel Xeon).", "r²SCAN+rVV10 single point with independent-particle optics (12 atoms, 48 k-points, 1 k-point for the optics, 33 empty bands): 1.7 min on 4 vCPUs (Intel Xeon).", "Together these used 27 vCPU-minutes."]}}